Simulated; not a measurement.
{"series": "Wet etching by HCl, with 3 further water molecules: MCl₂(H₂O)–NHM(OH)₂(H₂O)", "what_changes": "the element M", "about": "These values are gathered from the members' own records, and the series may have further members that aren't given here. A pair of members is compared in the methods that have both. The methods disagree on it if two put it in opposite orders, each by more than any stated margin, and it's otherwise too close to tell if one is within that margin. Signs are counted likewise. A percentage is null where the mean size is within the margin. Agreement between methods doesn't show that they're right.", "quantities": [{"quantity": "the free-energy barrier at 25 °C, in kJ/mol, as the largest rise from the separate reactants, their complex or an intermediate", "methods_and_checks": ["Each cluster is a free molecule, whose name gives the bond that breaks after a dash, or as atoms 1 and 2 of its SMILES, and one step's rate isn't a film's etch rate. The functionals' values are def2-TZVPD single points by PySCF 2.15.1, in SMD water unless another continuum is named, on B3LYP-D4's structures, which a learned potential proposed, and with B3LYP-D4's vibrations. Any CCSD(T) is Psi4 1.11's DLPNO, with MP2's correction to the basis limit and ωB97M-V's solvation. The separate reactants are the cluster alone, and the etchant with its waters, each at 1 mol/L but for water, which is pure. Every method's barrier is along the path whose top is the lowest found by ωB97M-V, though it may start from a minimum beside that path, and every method's highest free energy is on that same path, which needn't be the lowest by the other methods. These calculations missed their check against measurements. ωB97M-V's barriers are 13 kJ/mol (17%) off on average for molecules in water, and order 49 of 53 clearly different pairs rightly, but its differences are about as far off as the measured ones are large. Against films' etch rates it's 27 kJ/mol (30%) off for Si, Ge and their compounds, and 44 (54%) too low for metals' oxides. It orders only 24 of 35 clear pairs of films rightly, and wrongly makes nitride faster than silica in dilute HF, and Ge slower than Si in H₂O₂.", "A metal starts with at most four neighbours here, fewer than it has in many solids, and so may react far more easily than its film. Its levels include its uptake of water, which is taken to be fast, so they aren't like for like with a nonmetal's. It can take up only the case's own few waters, which it shares with any second metal, so it may still have too few.", "The etchant's parts start together, and the cost of bringing them together from a dilute bath is left out."], "members": [{"member": "AlCl₂(H₂O)–NHAl(OH)₂(H₂O)", "note": "Binding first. Its zero leaves out the coming together of Cl⁻ and H₃O⁺ from a dilute bath, whose free energy is +22 kJ/mol by ωB97M-V at 1 mol/L, from three waters round each. The cluster's form has NH₂(Al)(Al) and OH(Al) in place of the named form's NH(Al)(Al) and OH₂(Al), since none was found that is clearly lower by ωB97M-V. Its record lists a doubt.", "ωB97M-V": 82.1, "PBE0-D3(BJ)": 80.5, "r²SCAN-D4": 84.0, "LC-ωPBE-D3(BJ)": 82.8, "ωB97M-V in C-PCM": 74.0}, {"member": "GaCl₂(H₂O)–NHGa(OH)₂(H₂O)", "note": "Binding first. Its zero leaves out the coming together of Cl⁻ and H₃O⁺ from a dilute bath, whose free energy is +22 kJ/mol by ωB97M-V at 1 mol/L, from three waters round each. The cluster's form has NH₂(Ga)(Ga) and OH(Ga) in place of the named form's NH(Ga)(Ga) and OH₂(Ga), since none was found that is clearly lower by ωB97M-V.", "ωB97M-V": 66.0, "PBE0-D3(BJ)": 71.0, "r²SCAN-D4": 65.3, "LC-ωPBE-D3(BJ)": 74.3, "ωB97M-V in C-PCM": 61.0}, {"member": "InCl₂(H₂O)–NHIn(OH)₂(H₂O)", "note": "Binding first. Its zero leaves out the coming together of Cl⁻ and H₃O⁺ from a dilute bath, whose free energy is +22 kJ/mol by ωB97M-V at 1 mol/L, from three waters round each. The cluster's form has NH₂(In)(In) and OH(In) in place of the named form's NH(In)(In) and OH₂(In), since none was found that is clearly lower by ωB97M-V.", "ωB97M-V": 66.8, "PBE0-D3(BJ)": 60.6, "r²SCAN-D4": 60.1, "LC-ωPBE-D3(BJ)": 67.3, "ωB97M-V in C-PCM": 70.1}, {"member": "ScCl₂(H₂O)–NHSc(OH)₂(H₂O)", "note": "Binding first. Its zero leaves out the coming together of Cl⁻ and H₃O⁺ from a dilute bath, whose free energy is +22 kJ/mol by ωB97M-V at 1 mol/L, from three waters round each. The cluster's form has NH₂(Sc)(Sc) and OH(Sc) in place of the named form's NH(Sc)(Sc) and OH₂(Sc), since none was found that is clearly lower by ωB97M-V.", "ωB97M-V": 71.4, "PBE0-D3(BJ)": 60.9, "r²SCAN-D4": 53.7, "LC-ωPBE-D3(BJ)": 66.1, "ωB97M-V in C-PCM": 83.7}], "agreement": {"margin": 4.0, "all methods": {"on_each_member's_sign": {"agree": 4, "disagree": 0}, "on_each_pair's_order": {"agree": 1, "disagree": 4, "too_close_to_tell": 1}}, "PBE0-D3(BJ) against ωB97M-V": {"on_each_member's_sign": {"agree": 4, "disagree": 0}, "on_each_pair's_order": {"agree": 3, "disagree": 1, "too_close_to_tell": 2}, "mean_difference": -3.32, "mean_absolute_difference_as_percent_of_the_mean_size": 8.1, "mean_absolute_difference_in_changes_between_members_as_percent_of_their_mean_size": 96.6}, "r²SCAN-D4 against ωB97M-V": {"on_each_member's_sign": {"agree": 4, "disagree": 0}, "on_each_pair's_order": {"agree": 3, "disagree": 2, "too_close_to_tell": 1}, "mean_difference": -5.8, "mean_absolute_difference_as_percent_of_the_mean_size": 9.4, "mean_absolute_difference_in_changes_between_members_as_percent_of_their_mean_size": 122.5}, "LC-ωPBE-D3(BJ) against ωB97M-V": {"on_each_member's_sign": {"agree": 4, "disagree": 0}, "on_each_pair's_order": {"agree": 3, "disagree": 1, "too_close_to_tell": 2}, "mean_difference": 1.05, "mean_absolute_difference_as_percent_of_the_mean_size": 5.2, "mean_absolute_difference_in_changes_between_members_as_percent_of_their_mean_size": 77.5}, "ωB97M-V in C-PCM against ωB97M-V": {"on_each_member's_sign": {"agree": 4, "disagree": 0}, "on_each_pair's_order": {"agree": 3, "disagree": 1, "too_close_to_tell": 2}, "mean_difference": 0.625, "mean_absolute_difference_as_percent_of_the_mean_size": 10.0, "mean_absolute_difference_in_changes_between_members_as_percent_of_their_mean_size": 131.4}}}, {"quantity": "the path's highest free energy above the separate reactants at 25 °C, in kJ/mol", "methods_and_checks": ["Each cluster is a free molecule, whose name gives the bond that breaks after a dash, or as atoms 1 and 2 of its SMILES, and one step's rate isn't a film's etch rate. The functionals' values are def2-TZVPD single points by PySCF 2.15.1, in SMD water unless another continuum is named, on B3LYP-D4's structures, which a learned potential proposed, and with B3LYP-D4's vibrations. Any CCSD(T) is Psi4 1.11's DLPNO, with MP2's correction to the basis limit and ωB97M-V's solvation. The separate reactants are the cluster alone, and the etchant with its waters, each at 1 mol/L but for water, which is pure. Every method's barrier is along the path whose top is the lowest found by ωB97M-V, though it may start from a minimum beside that path, and every method's highest free energy is on that same path, which needn't be the lowest by the other methods. These calculations missed their check against measurements. ωB97M-V's barriers are 13 kJ/mol (17%) off on average for molecules in water, and order 49 of 53 clearly different pairs rightly, but its differences are about as far off as the measured ones are large. Against films' etch rates it's 27 kJ/mol (30%) off for Si, Ge and their compounds, and 44 (54%) too low for metals' oxides. It orders only 24 of 35 clear pairs of films rightly, and wrongly makes nitride faster than silica in dilute HF, and Ge slower than Si in H₂O₂.", "A metal starts with at most four neighbours here, fewer than it has in many solids, and so may react far more easily than its film. Its levels include its uptake of water, which is taken to be fast, so they aren't like for like with a nonmetal's. It can take up only the case's own few waters, which it shares with any second metal, so it may still have too few.", "The etchant's parts start together, and the cost of bringing them together from a dilute bath is left out."], "members": [{"member": "AlCl₂(H₂O)–NHAl(OH)₂(H₂O)", "ωB97M-V": 36.6, "PBE0-D3(BJ)": 48.4, "r²SCAN-D4": 44.2, "LC-ωPBE-D3(BJ)": 42.9, "ωB97M-V in C-PCM": 24.1}, {"member": "GaCl₂(H₂O)–NHGa(OH)₂(H₂O)", "ωB97M-V": 31.0, "PBE0-D3(BJ)": 33.9, "r²SCAN-D4": 34.0, "LC-ωPBE-D3(BJ)": 38.5, "ωB97M-V in C-PCM": 18.5}, {"member": "InCl₂(H₂O)–NHIn(OH)₂(H₂O)", "ωB97M-V": -15.5, "PBE0-D3(BJ)": -1.0, "r²SCAN-D4": -16.8, "LC-ωPBE-D3(BJ)": -1.6, "ωB97M-V in C-PCM": -40.1}, {"member": "ScCl₂(H₂O)–NHSc(OH)₂(H₂O)", "ωB97M-V": -79.8, "PBE0-D3(BJ)": -57.1, "r²SCAN-D4": -73.8, "LC-ωPBE-D3(BJ)": -74.3, "ωB97M-V in C-PCM": -106.8}], "agreement": {"margin": 4.0, "all methods": {"on_each_member's_sign": {"agree": 3, "disagree": 0, "too_close_to_tell": 1}, "on_each_pair's_order": {"agree": 6, "disagree": 0}}, "PBE0-D3(BJ) against ωB97M-V": {"on_each_member's_sign": {"agree": 3, "disagree": 0, "too_close_to_tell": 1}, "on_each_pair's_order": {"agree": 6, "disagree": 0}, "mean_difference": 13.0, "mean_absolute_difference_as_percent_of_the_mean_size": 31.9, "mean_absolute_difference_in_changes_between_members_as_percent_of_their_mean_size": 15.7}, "r²SCAN-D4 against ωB97M-V": {"on_each_member's_sign": {"agree": 4, "disagree": 0}, "on_each_pair's_order": {"agree": 6, "disagree": 0}, "mean_difference": 3.83, "mean_absolute_difference_as_percent_of_the_mean_size": 11.0, "mean_absolute_difference_in_changes_between_members_as_percent_of_their_mean_size": 7.5}, "LC-ωPBE-D3(BJ) against ωB97M-V": {"on_each_member's_sign": {"agree": 3, "disagree": 0, "too_close_to_tell": 1}, "on_each_pair's_order": {"agree": 6, "disagree": 0}, "mean_difference": 8.3, "mean_absolute_difference_as_percent_of_the_mean_size": 20.4, "mean_absolute_difference_in_changes_between_members_as_percent_of_their_mean_size": 6.7}, "ωB97M-V in C-PCM against ωB97M-V": {"on_each_member's_sign": {"agree": 4, "disagree": 0}, "on_each_pair's_order": {"agree": 6, "disagree": 0}, "mean_difference": -19.1, "mean_absolute_difference_as_percent_of_the_mean_size": 47.0, "mean_absolute_difference_in_changes_between_members_as_percent_of_their_mean_size": 14.1}}}, {"quantity": "the free energy of the whole reaction with the neutral reagent, between separate molecules with no explicit water at 25 °C, in kJ/mol", "methods_and_checks": ["Each cluster is a free molecule, whose name gives the bond that breaks after a dash, or as atoms 1 and 2 of its SMILES, and one step's rate isn't a film's etch rate. The functionals' values are def2-TZVPD single points by PySCF 2.15.1, in SMD water unless another continuum is named, on B3LYP-D4's structures, which a learned potential proposed, and with B3LYP-D4's vibrations. Any CCSD(T) is Psi4 1.11's DLPNO, with MP2's correction to the basis limit and ωB97M-V's solvation. The separate reactants are the cluster alone, and the etchant with its waters, each at 1 mol/L but for water, which is pure.", "Against eight measured equilibria, ωB97M-V's net reactions are 28 kJ/mol (109%) too favourable for the four in which HF replaces a borate's OH, and 6 (47%) off on average for the rest."], "members": [{"member": "AlCl₂(H₂O)–NHAl(OH)₂(H₂O)", "note": "The form of [OH][Al]([OH])(<-[OH2])[NH][Al](<-[OH2])([Cl])[Cl] that is used has NH₂(Al)(Al) and OH(Al) in place of the named form's NH(Al)(Al) and OH₂(Al), since none was found that is clearly lower by ωB97M-V. The form of [NH2][Al]([OH])([OH])<-[OH2] that is used has NH₃(Al) and OH(Al) in place of the named form's NH₂(Al) and OH₂(Al), since none was found that is clearly lower by ωB97M-V.", "ωB97M-V": -53.7, "PBE0-D3(BJ)": -50.6, "r²SCAN-D4": -50.9, "LC-ωPBE-D3(BJ)": -50.8, "CCSD(T)": -57.2, "ωB97M-V in C-PCM": -42.0}, {"member": "GaCl₂(H₂O)–NHGa(OH)₂(H₂O)", "note": "The form of [OH][Ga]([OH])(<-[OH2])[NH][Ga](<-[OH2])([Cl])[Cl] that is used has NH₂(Ga)(Ga) and OH(Ga) in place of the named form's NH(Ga)(Ga) and OH₂(Ga), since none was found that is clearly lower by ωB97M-V. The form of [NH2][Ga]([OH])([OH])<-[OH2] that is used has NH₃(Ga) and OH(Ga) in place of the named form's NH₂(Ga) and OH₂(Ga), since none was found that is clearly lower by ωB97M-V.", "ωB97M-V": -59.8, "PBE0-D3(BJ)": -56.4, "r²SCAN-D4": -56.6, "LC-ωPBE-D3(BJ)": -54.3, "CCSD(T)": -59.8, "ωB97M-V in C-PCM": -51.0}, {"member": "InCl₂(H₂O)–NHIn(OH)₂(H₂O)", "note": "The form of [OH][In]([OH])(<-[OH2])[NH][In](<-[OH2])([Cl])[Cl] that is used has NH₂(In)(In) and OH(In) in place of the named form's NH(In)(In) and OH₂(In), since none was found that is clearly lower by ωB97M-V. The form of [NH2][In]([OH])([OH])<-[OH2] that is used has NH₃(In) and OH(In) in place of the named form's NH₂(In) and OH₂(In), since none was found that is clearly lower by ωB97M-V.", "ωB97M-V": -71.1, "PBE0-D3(BJ)": -68.2, "r²SCAN-D4": -68.8, "LC-ωPBE-D3(BJ)": -65.8, "CCSD(T)": -71.4, "ωB97M-V in C-PCM": -67.7}, {"member": "ScCl₂(H₂O)–NHSc(OH)₂(H₂O)", "note": "The form of [OH][Sc]([OH])(<-[OH2])[NH][Sc](<-[OH2])([Cl])[Cl] that is used has NH₂(Sc)(Sc) and OH(Sc) in place of the named form's NH(Sc)(Sc) and OH₂(Sc), since none was found that is clearly lower by ωB97M-V. The form of [NH2][Sc]([OH])([OH])<-[OH2] that is used has NH₃(Sc) and OH(Sc) in place of the named form's NH₂(Sc) and OH₂(Sc), since none was found that is clearly lower by ωB97M-V.", "ωB97M-V": -87.2, "PBE0-D3(BJ)": -85.4, "r²SCAN-D4": -88.3, "LC-ωPBE-D3(BJ)": -81.8, "CCSD(T)": -90.7, "ωB97M-V in C-PCM": -79.3}], "agreement": {"margin": 4.0, "all methods": {"on_each_member's_sign": {"agree": 4, "disagree": 0}, "on_each_pair's_order": {"agree": 5, "disagree": 0, "too_close_to_tell": 1}}, "PBE0-D3(BJ) against ωB97M-V": {"on_each_member's_sign": {"agree": 4, "disagree": 0}, "on_each_pair's_order": {"agree": 6, "disagree": 0}, "mean_difference": 2.8, "mean_absolute_difference_as_percent_of_the_mean_size": 4.1, "mean_absolute_difference_in_changes_between_members_as_percent_of_their_mean_size": 4.5}, "r²SCAN-D4 against ωB97M-V": {"on_each_member's_sign": {"agree": 4, "disagree": 0}, "on_each_pair's_order": {"agree": 6, "disagree": 0}, "mean_difference": 1.8, "mean_absolute_difference_as_percent_of_the_mean_size": 3.5, "mean_absolute_difference_in_changes_between_members_as_percent_of_their_mean_size": 12.0}, "LC-ωPBE-D3(BJ) against ωB97M-V": {"on_each_member's_sign": {"agree": 4, "disagree": 0}, "on_each_pair's_order": {"agree": 5, "disagree": 0, "too_close_to_tell": 1}, "mean_difference": 4.78, "mean_absolute_difference_as_percent_of_the_mean_size": 7.0, "mean_absolute_difference_in_changes_between_members_as_percent_of_their_mean_size": 7.1}, "CCSD(T) against ωB97M-V": {"on_each_member's_sign": {"agree": 4, "disagree": 0}, "on_each_pair's_order": {"agree": 5, "disagree": 0, "too_close_to_tell": 1}, "mean_difference": -1.83, "mean_absolute_difference_as_percent_of_the_mean_size": 2.7, "mean_absolute_difference_in_changes_between_members_as_percent_of_their_mean_size": 12.3}, "ωB97M-V in C-PCM against ωB97M-V": {"on_each_member's_sign": {"agree": 4, "disagree": 0}, "on_each_pair's_order": {"agree": 6, "disagree": 0}, "mean_difference": 7.95, "mean_absolute_difference_as_percent_of_the_mean_size": 11.7, "mean_absolute_difference_in_changes_between_members_as_percent_of_their_mean_size": 23.1}}}]}